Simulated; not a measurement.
{"film": "amorphous In₂O₃", "defect": "one added F", "series": "Added F atoms in amorphous In₂O₃, from site to site", "method": "Plane-wave PAW DFT in our DFT code, at the one k-point (¼, ¼, ¼) and at the film's own fixed lattice. r²SCAN found the structures, with the middle of a smooth cutoff at 330 eV in the searches and then at 540 eV. HSE06, DD-PBE0 and HISS are single points at those structures, at 510 eV. DD-PBE0 has 1/ε∞ = 0.243 of exact exchange, by the film's calculated ε∞, and HISS is a double range-separated hybrid. An even number of electrons was relaxed without spin, and then tested for a lower magnetic state in r²SCAN, but not in the hybrids. \"HSE06, relaxed\" is no single point, but has each structure converged again in HSE06. At each charge DFT relaxed starting structures about the site. Where a first round of those gave a form of the wanted sort, with an even number of electrons, a learned potential proposed more. The lowest form of that sort was taken, which needn't be the lowest in the cell. Where hops were searched, it then settled, step by step, into any lower minimum that it reaches with its charge kept, either over less than 0.2 eV or, if that minimum is no hop away, by a way no higher than its lowest hop. The film wasn't annealed about it. Only the ion F⁻ was searched, between the film's atoms or in the place of an O that it pushes out. The first starts lay within about 3.5 Å of the chosen O, and were followed wherever they relaxed to. A formation energy has the Fermi level at the same method's conduction edge, counts F from ½F₂ at rest, and has Kumagai and Oba's correction for a charge's images. The edges are from a 2×2×2 mesh through Γ. Electrons that spread over more than a quarter of the atoms are the band's, and give no value. Atoms' charges and spins, lengths and harmonic wavenumbers are r²SCAN's, the last with all but the defect's own atoms held. A free energy adds the ideal gases, those atoms' modes and an O₂'s spin states, less the chosen O's three modes for each O of the film that those atoms include or replace, and no other change in the film's vibrations or edges. To see whether the glass itself had relaxed, each of r²SCAN's forms was undone and relaxed, which can miss a gain. A form one hop away wasn't, and may include one. It's the end of a hop that was recorded, and others may end lower. In, Ga and Zn count as bonded to O, F or N within 2.65, 2.35 and 2.5 Å, and to Cl within 0.35 more. Two anions are bonded within 2.1 Å, or 2.3 with Cl. A metal's count of O leaves out an added O₂. Its bond to O is broken or made if it passes that length by 0.15 Å on both sides. Coordinates are in Å from the middle of the defect's anions, or from the O that has most of a lone hole, as are a form's distances to the chosen site and to other forms. The film's change leaves out any atom that is added or taken out, with its bonds.", "film's_making": "The film is modelled by 7 cubic, periodic and stoichiometric cells of 180 atoms, with no surface and no hydrogen of their own. A learned potential cooled each from a melt, at 30 K/ps from 1,900 to 700 K, at no pressure. Most compositions were cooled more slowly, but those like this one then tend to crystallise. 5 more of this film's cells were dropped for beginning to crystallise. r²SCAN relaxed the cells to zero pressure, though a cube keeps a shear stress of about 1 GPa, and aged them: it put a vacancy (neutral, and +2) or a proton at each O, or a hydride beside each metal atom, relaxed, undid that and relaxed again, and kept any form that was over 0.04 eV lower with no O–O or metal–metal bond. A wider search can still find lower ones. A sputtered or ALD film isn't made so, and its structure may differ.", "known_errors": "At 30 sites of ten such defects in three compositions, r²SCAN's search was repeated with up to twice the starts and other random shakes. Of their 55 forms, 51 kept their energy within 0.05 eV. The other four differed by 0.3 to 0.5 eV (20 to 35% of r²SCAN's mean gap), two each way, so a search can miss a lower form. In cells four times as large, relaxed again in r²SCAN at the lower cutoff and with no new search, 55 formation energies moved by 0.13 eV, and 39 levels by 0.12 (root mean squares; both about 9% of that gap). Those of charged added O, of two holes and of two trapped electrons moved by up to 0.5. At the same structures, 16 r²SCAN levels differed in VASP by 0.04 eV, and 47 formation energies by 0.08 (root mean squares; 3 and 6% of that gap).", "lab_check": "No energy or level of this defect in an amorphous film was compared with a measurement, so those and their trends with composition are unchecked. In crystals, the enthalpies of making ZnF₂ and GaF₃ from their metals' oxides and F₂, with O₂ given off, were compared with measured ones, at 298 K and with r²SCAN's harmonic modes. HSE06's were 2.5% off (0.05 eV for each F; a root mean square), within our bar of 0.2 eV, r²SCAN's and DD-PBE0's 3%, and HISS's 6%. HSE06's gap of amorphous InGaZnO₄ is 21% under measured ones, and DD-PBE0's and HISS's are 8 to 9% over.", "cell": {"atoms": "In72 O108", "side_Å": 13.46, "film's_density_g/cm³": 6.77}, "site": "cell 3, site 100, an O that was chosen at random, apart from its cell's others", "cell's_gap_eV": {"r²SCAN": 0.95, "HSE06": 1.92, "DD-PBE0": 2.54, "HISS": 2.86, "HSE06, relaxed": 2.01}, "calculated_static_permittivity_in_the_correction": 15.9, "charges": [{"charge": "−1", "starting_structures": "54", "it_is": "a fluoride ion", "its_anions": [{"atom": "F", "its_metals_(and_how_many_O_each_has)": "In at 2.20 Å (5 O), In at 2.27 Å (5 O), In at 2.45 Å (5 O), In at 2.48 Å (5 O)", "Bader_charge_e": -0.81}], "from_the_chosen_site_Å": 6.31, "film's_change": {"furthest_move": "O by 0.71 Å", "move_over_0.5_Å": "2 O", "bonds_broken": "1 In–O", "bonds_made": "1 In–O"}, "atoms_within_3.5_Å_xyz": "F 0.00 0.00 0.00; In -1.24 -1.67 0.72; In 0.38 2.21 0.33; In 2.25 -0.93 0.27; In -0.03 0.11 -2.48; O -0.62 1.90 -1.51; O 1.26 -1.52 -1.55; O 1.77 0.84 1.61; O 0.80 -2.22 1.34; O -2.78 -0.41 0.10; O -1.07 2.20 1.90; O -1.67 -0.32 2.60", "its_own_atoms'_wavenumbers_cm⁻¹": [370, 272, 245], "formation_energy_eV": {"r²SCAN": -2.55, "HSE06": -2.37, "DD-PBE0": -2.65, "HISS": -2.99, "HSE06, relaxed": -2.41}, "of_which_the_images'_correction_in_r²SCAN_eV": 0.07, "to_add_for_a_free_energy_eV": {"against": "1 bar of F₂", "100 °C": 0.33}}], "notes": ["At charge −1, this is the form into which it settled while its hops were searched, 0.15 eV under the first search's lowest in r²SCAN."], "note_on_the_runs": "A run of rough relaxations has up to four, with the time of all and the steps of the longest.", "run_times": ["rough r²SCAN relaxations of a search, in our DFT code, 17 runs (180 to 181 atoms): 171 to 1,291 s each on 4 vCPUs (AMD EPYC, AMD EPYC 9755, Intel Xeon).", "relaxations with a learned potential, and not DFT (181 atoms): 8 s on one shared H100.", "r²SCAN relaxation and single point, in our DFT code, 2 runs (181 atoms): 243 to 425 s each on 8 vCPUs (AMD EPYC, Intel Xeon).", "single points in HSE06, DD-PBE0, HISS, with the search for lower states, in our DFT code, 2 runs (181 atoms): 71 to 83 s each on one H100.", "HSE06 relaxation and single point, in our DFT code, 2 runs (181 atoms): 24 to 34 s each on one H100.", "r²SCAN force constants by finite differences, in our DFT code, 3 runs (180 to 181 atoms): 403 to 691 s each on 8 vCPUs (AMD EPYC, AMD EPYC 9755, Intel Xeon).", "the molecule F₂ in each method, with its modes, in our DFT code (2 atoms): 136 s on 8 vCPUs (AMD EPYC).", "rough r²SCAN relaxations of a search, in our DFT code (180 atoms): 66 s on 8 vCPUs (AMD EPYC).", "r²SCAN relaxation and single point, in our DFT code (180 atoms): 14 s on one H200.", "single points in HSE06, DD-PBE0, HISS, with the search for lower states, in our DFT code (180 atoms): 48 s on one H200.", "HSE06 relaxation and single point, in our DFT code (180 atoms): 25 s on one H200.", "single points in r²SCAN, HSE06, DD-PBE0, HISS, with the search for lower states, in our DFT code (180 atoms): 130 s on one H200.", "single points in HSE06, with the search for lower states, in our DFT code (180 atoms): 45 s on one H200."]}